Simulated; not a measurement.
{"formula": "PrAg2In", "space_group": "Fm-3m", "property": "optical response and colour of a metal", "method": {"name": "r²SCAN", "program": "our DFT code", "known_error": "In our tests on 21 metals, its reflectance near 633 nm missed the measured one by 4 percentage points in the median, but by 19 to 28 in copper, TiN and AuAl₂, and in an earlier test by 38 in VN."}, "notes": ["The spectrum is that of independent particles, without local fields or spin–orbit coupling. The free electrons' damping isn't calculated, but taken as 0.1 eV. The transitions between bands are smeared by 0.1 eV, and their lifetimes, which would smooth peaks and dips, are left out.", "A reflectance is a flat surface's at normal incidence, and the colour is that of its mirror reflection in daylight. They and ε are means over polarisations. The film is free-standing and has that mean ε, and the sunlight is AM1.5G. The sphere is far smaller than the wavelength, and a value for a range is a mean over photon energy. The dip is the lowest clear local minimum from 390 to 750 nm, and its place is only rough.", "r²SCAN puts the filled d bands of Ag too high, so any transitions from them begin too low, in a true metal by some tenths of an eV. The 4f electrons of Pr are held in the core, so every transition from or to them is missing.", "The lowest plasmon is taken as the first energy at which ε₁ rises through zero with an ε₂ under 2, or under 5 if that zero is sharp. The strongest peak of energy loss can lie far higher. Over 8 eV ε₁ often grazes zero, so the plasmon can be many eV wide, and another zero could have counted. Its energy hasn't been tested against measurement.", "The remaining notes are on the crystal's structure and ground state.", "Pr is calculated as trivalent, with its 4f electrons held in the core, so their moment and levels are left out. Its PAW file is pslibrary's, regenerated with an added f projector that was set by agreement with VASP."], "values": {"unscreened_plasma_energy_of_free_electrons_eV": 4.37, "lowest_plasmon_eV": 11.77, "interband_onset_eV": null, "reflectance_percent": {"450 nm": 47, "550 nm": 57, "633 nm": 56, "650 nm": 55}, "permittivity_at_633_nm": {"ε1": 0.84, "ε2": 24}, "dip_in_reflectance": {"wavelength_nm": 420, "reflectance_percent": 45}, "interband_ε2": {"0.5 eV": 25, "0.75 eV": 30, "1 eV": 23, "1.25 eV": 19, "1.5 eV": 18, "2 eV": 23, "3 eV": 13, "5 eV": 7.4}, "colour_CIELAB": {"L*": 79, "a*": 0, "b*": 8, "C*": 8}, "sunlight_absorbed_by_an_opaque_piece_percent": 45, "daylight_through_a_10_nm_film_percent": 25, "absorption_of_a_small_sphere_in_water_um2_per_um3": {"400 to 700 nm": 17, "700 to 1350 nm": 6.2}, "mean_interband_ε2_from_800_to_2500_nm": 24}, "structure": {"cell": {"a": 7.126}, "sites": [["Pr", "4a", 0, 0, 0], ["Ag", "8c", 0.25, 0.25, 0.25], ["In", "4b", 0.5, 0.5, 0.5]], "relaxed_in": "r²SCAN", "starting_structure": "a measured one from the Crystallography Open Database"}, "ground_state": {"method": "r²SCAN", "program": "our DFT code", "energy_above_hull_meV_per_atom": 0, "magnetic_order_without_4f_moments": "none"}, "notes_on_the_results": {"notes": ["The mean ε₁ first rises through zero at 1.25 eV, but with an ε₂ of 20 that is too damped to count as a plasmon. The lowest zero that is sharp, or has little loss, is the plasmon at 11.77 eV.", "Up to 8 eV, the mean ε₂ of the transitions between bands has local peaks of 31 at 0.7 eV, 23 at 1.9 eV and 4.2 at 7.6 eV. It is already over 1 at 0.3 eV, the lowest energy that is looked at, so no onset is given. A clear window, in which it stays under 1 just above the plasmon, is looked for only where the plasmon lies under 5 eV.", "The absorption of a small sphere of it in water has no strong, clear peak between 0.5 and 5 eV, but rises to 70 μm² per μm³ by 5 eV. The sphere's plasmon needs ε₁ near −3.5 and a small ε₂."]}, "run_times": {"this_property": ["Our DFT code, r²SCAN single point with independent-particle optics (4 atoms, 9×9×9 k-mesh, 32 empty bands): 92 s on 4 vCPUs (AMD EPYC)."]}}